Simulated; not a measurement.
{"material": "amorphous SiO₂/largely crystalline HfO₂ with an oxide layer of 50% Li and 50% P", "family": "dipole layers between amorphous silica and largely crystalline hafnia", "design": {"dopant": "Li", "codopant": "P", "share": 50}, "added_cations_1e14_per_cm2": {"Li": 3.63, "P": 3.63}, "method": "Learned potentials made this structure. NEP89 quenched the two films, and PET-MAD relaxed them, and then, with every mass set to 25 u, melted the middle of the stack at 5000 K, held it at 3200 K for 4.5 ps, cooled it to 1400 K in 9 ps and then to 100 K, and relaxed it. r²SCAN at 500 eV (PAW, Γ point, dipole correction) then relaxed it for up to 12 steps, towards 0.12 eV/Å. Atoms tagged 0 stayed where the potentials put them, and those tagged 2 moved as one body. The undoped stacks' and crystalline oxides' values were calculated beforehand in the DFT code, with the same PAW files. A threshold shift is the vacuum step of a blank, which is the same stack with a layer of HfO₂, less this stack's. In trials with P alone, no chain of bonds joined the silica to the hafnia in 3 of 16 cells. The shift of such a cell is that of two separate faces with the oxide between them, and not of a bonded gate stack.", "check_against_measurements": "This method missed its check: for six elements, differences between mean shifts were 0.32 V off, where 0.25 was allowed and predicting no change gives 0.44. That supports a large change's direction, and not its size. The other quantities are unchecked. No measured shift was compared for Li. No measured shift was compared for P.", "limits": "There is no silicon channel, gate metal or fixed charge, and the layer was put at the interface by hand. The potentials have no explicit long-range electrostatics. PET-MAD's energies favour large dipoles more than r²SCAN's do, so it probably exaggerates differences between layers. The slab's free faces can set its gap. The melt's height is fixed by an assumed volume for each oxide, which the added thickness mostly repeats.", "note": "This is one small glass. Its step scatters from glass to glass by 0.6 to 1.2 V, depending on the layer, so only the mean of many is a prediction. A state's shares are as the DFT code divides it among the atoms, and another division would give other shares.", "zero_of_the_shifts": "The blank only adds HfO₂ to HfO₂, which should shift nothing, yet its vacuum step lies 0.26 ± 0.05 V from that of the stack with no layer, for an unknown cause. So the zero of these shifts is unsure by about that much, and those from the blank were mostly more negative than the measured ones.", "threshold_shift_of_all_cells_V": {"mean": -0.717, "standard_error": 0.1, "cells": 127, "mean_from_the_stack_with_no_layer": -0.445}, "r2SCAN": {"vacuum_step_hafnia_less_silica_eV": -3.772, "slab_gap_eV": 1.604, "highest_filled_state_shares": {"O": 0.93, "Si": 0.04, "Hf": 0.0, "P": 0.0, "Li": 0.03}, "lowest_empty_state_shares": {"O": 0.4, "Si": 0.0, "Hf": 0.6, "P": 0.0, "Li": 0.0}, "threshold_shift_V": 2.407, "largest_force_left_eV_per_angstrom": 0.061, "dopants": {"Li": {"effective_coordination_number": 2.34, "oxygen_bond_angstrom": 1.887, "share_of_its_oxygens_on_Si": 0.57, "share_of_its_oxygens_on_Hf": 0.0}, "P": {"effective_coordination_number": 3.8, "oxygen_bond_angstrom": 1.534, "share_of_its_oxygens_on_Si": 0.12, "share_of_its_oxygens_on_Hf": 0.62}}, "Si_O_Si_bridges": 45, "oxygens_on_one_Si": 6, "O_O_bonds": 0}, "structure_from_the_learned_potentials": {"cell_angstrom": [10.5, 10.5, 29.0], "elements": "O O O O O Si Si O Si Si Si Si O O O O O O Si O O O Si O Si Si O Si Si O O O O O O Si O O O O Si O O O O Si Si Si O O O Si Si Si O O O O O O O Si O O O Si O O Si Si O O Hf O O O Hf Hf O O O O Hf O O Hf O O Hf O Hf O O O Hf O O O O O Hf Hf O O O O O O O Hf O O O O O O O Hf Hf Hf Hf O O O O O Hf O O Hf Hf O O Hf Hf O O Hf Hf O Hf Hf O O P O P O Li Li O O O O O Li O O P Li O O P O", "tags": "00011101110100101100001110110011101000110001010010101100001001111000111112211211212111211122221112222112222221121112112221112222221211211211122111111111111111111111", "positions_angstrom": [[0.65, 7.372, 8.745], [7.923, 1.244, 8.974], [8.606, 9.774, 5.961], [2.792, 3.304, 12.794], [2.694, 9.59, 11.001], [7.517, 7.296, 10.03], [7.054, 9.508, 6.404], [6.74, 8.669, 10.135], [8.144, 2.851, 9.36], [7.473, 5.755, 12.584], [3.577, 5.791, 7.336], [3.605, 8.404, 11.632], [9.646, 9.429, 8.269], [1.666, 3.479, 5.409], [9.083, 7.501, 10.208], [0.365, 2.667, 7.507], [0.289, 3.556, 12.7], [2.985, 7.846, 13.044], [6.63, 6.561, 7.139], [2.725, 1.775, 7.03], [2.504, 6.864, 6.737], [7.392, 6.573, 8.584], [3.804, 2.848, 11.555], [4.08, 4.259, 10.752], [6.65, 3.144, 11.949], [6.426, 0.661, 8.711], [5.616, 0.418, 10.07], [9.36, 3.61, 11.911], [10.016, 9.482, 6.7], [9.395, 3.806, 5.636], [9.451, 3.171, 10.317], [8.921, 5.151, 12.162], [5.021, 9.096, 11.988], [0.58, 0.2, 6.518], [7.371, 10.453, 12.029], [1.262, 1.297, 7.52], [8.175, 3.65, 7.949], [7.003, 2.709, 5.71], [6.89, 3.31, 10.324], [3.708, 7.042, 10.713], [0.353, 3.848, 6.36], [1.536, 0.612, 8.949], [5.041, 6.431, 7.428], [5.249, 2.356, 12.163], [3.737, 4.37, 6.59], [2.393, 7.016, 14.296], [5.783, 1.675, 6.019], [3.136, 2.977, 6.025], [8.149, 2.642, 12.481], [4.432, 2.27, 5.292], [3.1, 1.691, 10.706], [7.929, 3.869, 6.363], [3.142, 5.548, 10.361], [1.897, 0.516, 10.576], [6.676, 9.743, 7.976], [6.801, 7.912, 6.234], [5.627, 1.62, 7.654], [6.175, 0.134, 5.577], [3.325, 6.867, 15.604], [0.434, 5.36, 6.977], [0.163, 8.031, 6.284], [10.186, 8.46, 9.501], [0.178, 9.373, 10.685], [6.446, 4.523, 12.801], [0.869, 0.938, 11.736], [0.928, 6.899, 7.19], [2.892, 5.455, 8.767], [7.207, 5.324, 6.252], [6.232, 9.818, 11.149], [1.649, 4.474, 12.652], [1.782, 5.267, 11.239], [1.781, 5.576, 13.841], [10.434, 2.46, 18.518], [1.468, 0.036, 21.695], [10.212, 8.141, 23.705], [6.63, 6.538, 19.994], [6.485, 7.647, 18.063], [3.215, 1.452, 22.178], [1.226, 10.494, 14.465], [6.641, 1.207, 20.031], [6.717, 0.083, 23.65], [10.276, 1.115, 20.131], [10.213, 6.701, 22.182], [4.948, 8.952, 17.832], [1.561, 7.066, 18.104], [8.517, 5.36, 19.546], [4.964, 7.816, 21.891], [3.073, 9.143, 19.419], [1.386, 10.175, 19.598], [6.267, 2.602, 16.443], [4.965, 9.289, 23.28], [8.476, 5.287, 21.696], [3.214, 0.083, 23.651], [8.461, 7.813, 21.894], [3.19, 2.27, 18.198], [8.409, 7.053, 18.302], [8.545, 1.468, 18.293], [6.711, 8.142, 23.708], [4.964, 2.567, 21.888], [6.716, 5.332, 23.65], [4.965, 4.038, 23.279], [1.311, 5.44, 19.485], [8.239, 4.16, 17.745], [10.217, 5.332, 23.655], [3.215, 5.334, 23.653], [3.215, 8.143, 23.706], [8.476, 0.036, 21.696], [1.467, 5.286, 21.696], [10.217, 0.081, 23.653], [10.131, 7.603, 17.452], [10.214, 6.53, 20.082], [8.465, 2.564, 21.893], [3.188, 6.025, 20.054], [10.12, 9.225, 19.102], [10.201, 3.094, 16.636], [1.464, 7.814, 21.895], [4.891, 6.38, 17.987], [3.349, 7.764, 17.379], [3.213, 6.703, 22.18], [6.712, 6.703, 22.182], [1.465, 9.288, 23.281], [6.89, 4.067, 19.811], [4.724, 3.474, 18.701], [1.442, 1.082, 18.15], [4.969, 0.04, 21.695], [10.216, 2.891, 23.703], [8.465, 9.287, 23.28], [6.713, 2.893, 23.704], [1.467, 2.564, 21.891], [1.467, 4.037, 23.28], [8.497, 10.444, 19.622], [3.217, 2.892, 23.705], [6.884, 9.256, 19.353], [5.045, 5.204, 19.632], [6.714, 1.454, 22.18], [8.781, 4.7, 15.27], [3.364, 1.182, 19.953], [8.468, 4.038, 23.28], [4.93, 10.209, 19.475], [1.846, 3.68, 18.557], [6.777, 2.609, 18.446], [10.216, 1.451, 22.179], [4.966, 5.288, 21.694], [10.111, 4.012, 19.726], [7.891, 7.758, 15.013], [6.78, 7.572, 16.095], [1.274, 9.434, 15.512], [0.135, 9.404, 16.547], [0.869, 9.633, 12.454], [9.261, 0.179, 11.346], [7.533, 6.761, 13.851], [3.767, 2.091, 16.246], [10.258, 5.465, 17.325], [9.197, 7.321, 15.698], [7.969, 9.143, 14.511], [6.86, 10.439, 13.866], [5.533, 0.45, 15.282], [5.177, 1.032, 17.874], [9.351, 4.396, 16.57], [1.244, 1.669, 13.357], [2.572, 9.377, 16.368], [1.154, 8.004, 14.802], [5.206, 1.499, 16.249], [6.906, 6.456, 11.259]]}, "structure_after_r2SCAN": {"cell_angstrom": [10.5, 10.5, 29.0], "elements": "O O O O O Si Si O Si Si Si Si O O O O O O Si O O O Si O Si Si O Si Si O O O O O O Si O O O O Si O O O O Si Si Si O O O Si Si Si O O O O O O O Si O O O Si O O Si Si O O Hf O O O Hf Hf O O O O Hf O O Hf O O Hf O Hf O O O Hf O O O O O Hf Hf O O O O O O O Hf O O O O O O O Hf Hf Hf Hf O O O O O Hf O O Hf Hf O O Hf Hf O O Hf Hf O Hf Hf O O P O P O Li Li O O O O O Li O O P Li O O P O", "tags": "00011101110100101100001110110011101000110001010010101100001001111000111112211211212111211122221112222112222221121112112221112222221211211211122111111111111111111111", "positions_angstrom": [[0.65, 7.372, 8.745], [7.923, 1.244, 8.974], [8.606, 9.774, 5.961], [2.862, 3.286, 12.734], [2.792, 9.588, 10.721], [7.488, 7.26, 10.013], [7.054, 9.508, 6.404], [6.641, 8.588, 10.145], [8.168, 2.836, 9.335], [7.527, 5.687, 12.462], [3.577, 5.791, 7.336], [3.586, 8.423, 11.498], [9.646, 9.429, 8.269], [1.666, 3.479, 5.409], [9.044, 7.475, 10.198], [0.365, 2.667, 7.507], [0.331, 3.46, 12.637], [2.723, 7.964, 12.836], [6.63, 6.561, 7.139], [2.725, 1.775, 7.03], [2.504, 6.864, 6.737], [7.392, 6.573, 8.584], [3.911, 2.876, 11.51], [4.2, 4.305, 10.762], [6.72, 3.1, 11.952], [6.426, 0.661, 8.711], [5.63, 0.402, 10.08], [9.406, 3.536, 11.845], [10.016, 9.482, 6.7], [9.395, 3.806, 5.636], [9.501, 3.107, 10.266], [8.979, 5.085, 12.068], [4.967, 9.092, 12.004], [0.58, 0.2, 6.518], [7.363, 10.344, 12.023], [1.262, 1.297, 7.52], [8.175, 3.65, 7.949], [7.003, 2.709, 5.71], [6.939, 3.298, 10.336], [3.753, 7.011, 10.7], [0.353, 3.848, 6.36], [1.536, 0.612, 8.949], [5.041, 6.431, 7.428], [5.309, 2.337, 12.178], [3.737, 4.37, 6.59], [2.301, 6.997, 14.054], [5.783, 1.675, 6.019], [3.136, 2.977, 6.025], [8.214, 2.57, 12.456], [4.432, 2.27, 5.292], [3.264, 1.773, 10.551], [7.929, 3.869, 6.363], [3.198, 5.525, 10.33], [2.094, 0.592, 10.49], [6.676, 9.743, 7.976], [6.801, 7.912, 6.234], [5.627, 1.62, 7.654], [6.175, 0.134, 5.577], [3.361, 6.826, 15.26], [0.434, 5.36, 6.977], [0.163, 8.031, 6.284], [10.162, 8.441, 9.502], [0.085, 9.307, 10.743], [6.536, 4.468, 12.83], [1.144, 0.895, 11.727], [0.928, 6.899, 7.19], [2.892, 5.455, 8.767], [7.207, 5.324, 6.252], [6.195, 9.77, 11.137], [1.671, 4.388, 12.539], [1.816, 5.179, 11.141], [1.723, 5.535, 13.693], [10.262, 2.123, 18.122], [1.315, -0.353, 21.325], [10.059, 7.753, 23.336], [6.481, 6.164, 19.661], [6.361, 7.31, 17.767], [3.062, 1.064, 21.809], [1.073, 10.393, 14.466], [6.475, 0.863, 19.665], [6.564, -0.306, 23.28], [10.129, 0.773, 19.76], [10.06, 6.312, 21.812], [4.845, 8.639, 17.536], [1.468, 6.703, 17.771], [8.382, 4.98, 19.163], [4.811, 7.427, 21.522], [2.938, 8.806, 19.116], [1.248, 9.842, 19.213], [6.108, 2.239, 16.057], [4.812, 8.9, 22.91], [8.322, 4.899, 21.326], [3.061, -0.305, 23.282], [8.308, 7.425, 21.524], [3.031, 1.931, 17.818], [8.267, 6.71, 18.013], [8.387, 1.124, 17.93], [6.558, 7.753, 23.338], [4.811, 2.178, 21.518], [6.563, 4.943, 23.281], [4.812, 3.65, 22.909], [1.174, 5.068, 19.103], [8.068, 3.809, 17.364], [10.064, 4.944, 23.286], [3.062, 4.945, 23.283], [3.062, 7.755, 23.336], [8.322, -0.353, 21.326], [1.314, 4.897, 21.326], [10.064, -0.307, 23.283], [10.033, 7.296, 17.264], [10.082, 6.158, 19.715], [8.312, 2.176, 21.523], [3.043, 5.655, 19.704], [9.958, 8.839, 18.914], [10.043, 2.798, 16.243], [1.311, 7.425, 21.525], [4.762, 6.055, 17.651], [3.245, 7.489, 17.091], [3.06, 6.315, 21.811], [6.559, 6.314, 21.812], [1.312, 8.9, 22.911], [6.738, 3.705, 19.426], [4.562, 3.125, 18.344], [1.282, 0.784, 17.804], [4.816, -0.349, 21.325], [10.063, 2.503, 23.333], [8.312, 8.899, 22.911], [6.56, 2.504, 23.335], [1.314, 2.176, 21.522], [1.314, 3.649, 22.91], [8.358, 10.102, 19.262], [3.064, 2.503, 23.335], [6.76, 8.915, 19.044], [4.896, 4.848, 19.258], [6.561, 1.066, 21.81], [8.683, 4.538, 14.956], [3.199, 0.838, 19.591], [8.315, 3.649, 22.91], [4.796, 9.892, 19.13], [1.69, 3.34, 18.17], [6.613, 2.256, 18.06], [10.063, 1.062, 21.809], [4.813, 4.9, 21.324], [9.955, 3.623, 19.386], [7.886, 7.683, 14.853], [6.719, 7.343, 15.833], [1.161, 9.285, 15.446], [0.053, 9.175, 16.52], [0.994, 9.588, 12.278], [9.152, -0.036, 11.318], [7.608, 6.871, 13.568], [3.599, 1.791, 15.873], [10.093, 5.119, 17.11], [9.158, 7.119, 15.51], [7.995, 9.136, 14.626], [6.877, 10.308, 13.79], [5.3, 0.086, 14.926], [4.993, 0.704, 17.506], [9.21, 4.109, 16.236], [1.252, 1.564, 13.368], [2.472, 9.224, 16.288], [1.064, 7.865, 14.737], [5.019, 1.163, 15.871], [6.876, 6.302, 11.148]]}, "run_times": ["melt and quench of 2 cells with the learned potential PET-MAD, 64 runs (164 atoms): 2,331 to 5,961 s each on 4 vCPUs (AMD EPYC, Intel Xeon).", "r²SCAN relaxation, 128 runs (164 atoms): 110 to 1,378 s each on 16 vCPUs (AMD EPYC, Intel Xeon).", "HSE06 single point, 4 runs (164 atoms): 411 to 694 s each on 16 vCPUs (AMD EPYC, Intel Xeon)."]}